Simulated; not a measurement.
{"formula": "LuNi7O12", "space_group": "Im-3", "property": "optical response and colour of a metal", "method": {"name": "r²SCAN+U (U = 2.4 eV on Ni)", "program": "dft", "known_error": "In our tests on 21 metals, its reflectance near 633 nm missed the measured one by 4 percentage points in the median, but by 19 to 28 in copper, TiN and AuAl₂, and in an earlier test by 38 in VN."}, "notes": ["The spectrum is that of independent particles, without local fields or spin–orbit coupling. The free electrons' damping isn't calculated, but taken as 0.1 eV. The transitions between bands are smeared by 0.1 eV, and their lifetimes, which would smooth peaks and dips, are left out.", "A reflectance is a flat surface's at normal incidence, and the colour is that of its mirror reflection in daylight. They and ε are means over polarisations. The film is free-standing and has that mean ε, and the sunlight is AM1.5G. The sphere is far smaller than the wavelength, and a value for a range is a mean over photon energy. The dip is the lowest clear local minimum from 390 to 750 nm, and its place is only rough.", "These are the figures of the magnetic order that is given, and can change much with that order. The plasma energy and colour can be far off if the moments are false.", "The lowest plasmon is taken as the first energy at which ε₁ rises through zero with an ε₂ under 2, or under 5 if that zero is sharp.", "The remaining notes are on the crystal's structure and ground state.", "r²SCAN+U can choose the wrong magnetic order, or give one to a crystal that really has none."], "caution": "The crystal's structure or ground state is in some doubt; see the notes after the results.", "values": {"unscreened_plasma_energy_of_free_electrons_eV": 2.65, "lowest_plasmon_eV": null, "interband_onset_eV": null, "reflectance_percent": {"450 nm": 30, "550 nm": 27, "633 nm": 30, "650 nm": 31}, "permittivity_at_633_nm": {"ε1": 1.5, "ε2": 6.2}, "dip_in_reflectance": {"wavelength_nm": 500, "reflectance_percent": 23}, "interband_ε2": {"0.5 eV": 24, "0.75 eV": 15, "1 eV": 9.0, "1.25 eV": 10, "1.5 eV": 8.4, "2 eV": 5.9, "3 eV": 5.5, "5 eV": 5.6}, "colour_CIELAB": {"L*": 59, "a*": 5, "b*": -2, "C*": 6}, "sunlight_absorbed_by_an_opaque_piece_percent": 63, "daylight_through_a_10_nm_film_percent": 58, "absorption_of_a_small_sphere_in_water_um2_per_um3": {"400 to 700 nm": 22, "700 to 1350 nm": 13}, "mean_interband_ε2_from_800_to_2500_nm": 13}, "structure": {"cell": {"a": 7.174}, "sites": [["Lu", "2a", 0, 0, 0], ["Ni", "6b", 0, 0.5, 0.5], ["Ni", "8c", 0.25, 0.25, 0.25], ["O", "24g", 0, 0.1735, 0.3056]], "relaxed_in": "r²SCAN+U (U = 2.4 eV on Ni)", "starting_structure": "a calculated one from the Open Quantum Materials Database"}, "ground_state": {"method": "r²SCAN+U", "program": "dft", "energy_above_hull_meV_per_atom": 90, "magnetic_order": "ferromagnetic"}, "notes_on_the_results": {"notes": ["The mean ε₁ first rises through zero at 1.04 eV, but with an ε₂ of 10 that is too damped to count as a plasmon. The mean ε has no plasmon up to 24 eV.", "Up to 8 eV, the mean ε₂ of the transitions between bands has local peaks of 6.8 at 2.8 eV and 5.7 at 4.9 eV. It is already over 1 at 0.3 eV, the lowest energy that is looked at, so no onset is given.", "Between 0.5 and 5 eV, a small sphere of it in water absorbs with its most prominent peak at 3.44 eV, where its cross-section for each volume is 34 μm² per μm³ and ε is 1.8 + 4.8i. By 5 eV that cross-section has risen further, to 56. The sphere's plasmon needs ε₁ near −3.5 and a small ε₂.", "The remaining notes are on the crystal's structure and ground state.", "The Ni ions lie on a symmetry axis and, by a rough count from the net moment, may have their d level partly filled, and no run started from a Jahn–Teller distortion that alternates from ion to ion. So r²SCAN+U could have missed a gap that needs such a distortion, or an order of the orbitals or charges.", "The crystal comes out as a metal with its U, which suits insulators: a U favours moments, and an order of charges or orbitals that would open a gap can be missed."]}, "run_times": {"this_property": ["r²SCAN+U single point with independent-particle optics (20 atoms, 8×8×8 k-mesh, 105 empty bands, spin-polarised): 27 min on 16 vCPUs (AMD EPYC)."]}}